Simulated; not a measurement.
{"formula": "AuSnAs", "space_group": "C2", "property": "relaxed structure and formation energy", "method": {"name": "r²SCAN+rVV10", "program": "dft", "known_error": "On compounds with a large volume per atom in our tests, it missed measured formation enthalpies by 0.06 eV per atom and volumes by 1.7% on average. Its competing phases and elements may have used one too. Put on one zero, their energies agreed within 0.13 meV per atom in nine of ten, but about one magnetic run in fifty ended in another state."}, "notes": ["A learned potential took the relaxation's first steps, and DFT finished it. No distortion of lower symmetry was looked for, except any that an order of spins or orbitals brings, so the crystal may be unstable against one.", "The values with spin–orbit coupling rest on a further run, with no atom moved. All the others leave it out.", "The hull is built from a list of measured and predicted phases of these elements, in the same method. Most of those were relaxed by a learned potential and then loosely by DFT, which in a few left the potential's cell as it was.", "In our tests the cohesive energies of 22 transition metals missed by 0.4 eV per atom on average, and a compound carries its elements' errors in proportion."], "caution": "Some of these results are doubtful; see the notes after them.", "values": {"formation_energy_eV_per_atom": -0.083, "energy_above_hull_meV_per_atom": 24, "cohesive_energy_eV_per_atom": 3.53, "band_gap_eV": 0.0, "states_at_fermi_level_per_eV_per_atom": 0.014, "unenhanced_sommerfeld_coefficient_mJ_per_K2_per_mol_of_atoms": 0.03, "density_g_per_cm3": 8.86, "volume_Å3_per_atom": 24.41, "magnetic_order": "none", "formation_energy_with_spin_orbit_eV_per_atom": -0.09, "band_gap_with_spin_orbit_eV": 0.0, "states_at_fermi_level_with_spin_orbit_per_eV_per_atom": 0.014, "dimensions_of_bonding": 3, "is_polar": true, "nearest_neighbours_Å": {"As–As": 2.46, "Au–As": 2.52, "Sn–As": 2.65}, "neighbours": {"Au": "2 As at 2.52 and 2.53 Å and 2 Sn at 2.65 and 2.67 Å", "Sn": "1 As at 2.65 Å, 2 Au at 2.65 and 2.67 Å and 1 Sn at 2.81 Å [2 more As at 3.62 to 3.68 Å]", "As": "1 As at 2.46 Å, 2 Au at 2.52 and 2.53 Å and 1 Sn at 2.65 Å"}, "shortest_distances_of_other_pairs_Å": {"Au–Au": 3.68}, "lowest_mixture_of_other_formulas": [{"formula": "AuSnAs2", "space_group": "C2/m", "share_of_atoms": 0.667, "formation_energy_eV_per_atom": -0.072, "structure_is_from": "Alexandria"}, {"formula": "AuSn", "space_group": "P6_3/mmc", "share_of_atoms": 0.333, "formation_energy_eV_per_atom": -0.135, "structure_is_from": "the Materials Project"}], "energy_above_that_mixture_meV_per_atom": 10}, "structure": {"cell": {"a": 7.598, "b": 6.555, "c": 6.638, "beta": 117.62}, "sites": [["Au", "4c", 0.2458, 0, 0.2641], ["Sn", "4c", 0.2072, 0.3724, 0.087], ["As", "4c", 0.1818, 0.142, 0.5786]], "relaxed_in": "r²SCAN+rVV10", "before_relaxation": {"source": "a calculated one, made by putting other elements into a structure from the Materials Project or the Crystallography Open Database and relaxing it with the learned potential PET-OMat", "space_group": "C2", "cell": {"a": 7.996, "b": 6.632, "c": 6.705, "beta": 117.17}, "sites": [["Au", "4c", 0.2479, 0, 0.2672], ["Sn", "4c", 0.2004, 0.3732, 0.083], ["As", "4c", 0.1742, 0.1411, 0.5757]]}}, "notes_on_the_results": {"notes": ["The states at the Fermi level are averaged over about 0.1 eV. The mesh of k-points doesn't resolve so few, so they and the Sommerfeld coefficient are only rough.", "The formation energy is relative to fcc Au, grey Sn and grey As.", "The crystal lies 24 meV per atom above another structure of this formula, one from our own calculations in space group P2_13. That structure has a formation energy of −0.107 eV per atom and 21.9 Å³ per atom, and is listed with 12 atoms in its primitive cell. On its own mesh of k-points, that structure's gap is zero in r²SCAN+rVV10.", "The relaxed crystal is itself among the listed phases, one built by analogy with a form of AuGeAs.", "No moments survive from a start with parallel spins.", "Any gap is under 0.05 eV, as the valence and conduction bands touch or nearly do.", "With spin–orbit coupling it has no gap, as the valence and conduction bands touch.", "Its bands, in r²SCAN+rVV10, touch or overlap only slightly, and that functional can close a real gap."]}, "run_times": {"relaxation_and_ground_state": ["r²SCAN+rVV10 single point, 5 runs (6 atoms): from 10 s (75 k-points, light settings) to 35 s (288 k-points) on 4 vCPUs (AMD EPYC), summing to 1.7 min.", "r²SCAN+rVV10 relaxation (6 atoms, 245 k-points, 7 steps): 14 s on 16 vCPUs (AMD EPYC).", "r²SCAN+rVV10 single point with band energies, 2 runs (6 atoms, 144 k-points): 16 s (bands at 238 k-points) and 34 s (bands at 1,487 k-points) on 16 vCPUs (AMD EPYC).", "r²SCAN+rVV10 single point with band energies, 3 runs (6 atoms, 144 k-points): from 14 s (bands at 15 k-points) to 29 s (bands at 63 k-points) on 4 vCPUs (AMD EPYC), summing to 64 s.", "r²SCAN+rVV10 single point with density of states (6 atoms, 147 k-points, 1,176-point k-mesh for the density of states): 18 s on 16 vCPUs (AMD EPYC).", "r²SCAN+rVV10+SOC single point with density of states (6 atoms, 147 k-points, 1,176-point k-mesh for the density of states): 84 s on 16 vCPUs (AMD EPYC).", "r²SCAN+rVV10+SOC single point with band energies (6 atoms, 147 k-points, bands at 14 k-points): 14 s on 16 vCPUs (AMD EPYC).", "Together these used 59 vCPU-minutes."]}}